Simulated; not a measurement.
{"title": "The residual resistivity of NiSi (MnP type) with Co on sites of Ni, 3.1 for each 100 of all its sites, which is 6% of its Ni sites", "composition, at.%": {"Ni": 46.9, "Si": 50.0, "Co": 3.1}, "the perfect crystal": "NiSi (MnP type), Pnma (62)", "series": ["The residual resistivity of NiSi (MnP type) with Co on sites of Ni", "The residual resistivity of NiSi (MnP type) with defects, about 3 for each 100 of all the crystal's sites", "The residual resistivity of silicides with Co on sites of the other element, about 3 for each 100 of all the crystal's sites"], "method": "The Kubo–Greenwood formula, summed by our own script on the levels and velocities of plane-wave PAW DFT in VASP 6.6.1, in r²SCAN, PBEsol and LDA, all on structures that PBEsol relaxed at 400 eV on 2×2×2 k-points. Each method has one self-consistent run on each cell, on 8 other inequivalent k-points, at 400 eV, with a Gaussian smearing of 0.1 eV and the PBE PAW datasets Si, Co and Ni. These cells have no spin, since PBEsol, begun with parallel moments, had kept none over 0.15 μB by the end of its relaxation, though its iterations can lose weak ones. A periodic cell conducts perfectly by itself, so each one's conductivity, as a mean over directions, was summed with an added scattering rate η of 0.1 to 0.5 eV (a Lorentzian's half width), and fitted to 1/(ρ + aη) + cη. The result is the cells' mean ρ, and the extrapolation is our own. The atoms are at rest, so it leaves out phonons, as well as grain boundaries, surfaces, spin–orbit coupling and localisation beyond the cell.", "structures found by": "Three supercells of different shapes each had 96 Ni and 96 Si sites. In each, 6 random Ni atoms were replaced by Co. Each cell was shaken and relaxed on the learned potential PET-MAD, and PBEsol then relaxed its atoms and its cell. The disorder is frozen in, and wasn't annealed. We didn't calculate whether the crystal would hold so much, or would hold it in this form, so a real film may instead have other defects, clusters or a second phase.", "our tests": "We compared about 680 of our results with about 3 defects for each 100 sites, in PBEsol, with the dilute limit by another method and program, which they needn't match exactly. In hosts with ample carriers, about 530 defects with no spin gave a median of 0.99 times that limit, with four fifths between 0.78 and 1.22 times, and all between 0.3 and 2.5. Another 70 weak scatterers, whose limit is under 5 µΩ·cm, gave 0.8 to 2.3 times, and 34 that were run with spin 0.2 to 1.9. In semimetals and other hosts with few carriers, 46 gave 0.1 to 3.3 times. That leaves out the cases that we call unresolved and ten whose guests lay in another place, and no larger amount was compared. The functionals share these errors, so their spread is no bound on them.", "lab check": "This method narrowly passed its lab check on crystals. r²SCAN (or PBEsol, for three with moments) was off by a factor of 1.32 on average, where our limit for passing is 1.35, against the measured residual resistivities of 21 crystals with 2 to 26% of vacancies or solutes. It gave 0.6 to 1.3 times the measured value, but 3.5 times for one nitride whose perfect crystal is unstable. It put in the right order all ten pairs that differ only in amount, and whose measured values differ by over 20%. None had interstitials or exchanged atoms, and none was of NiAl, TiN, Ru, Mo, Rh or Ir.", "doubts": ["The perfect crystal should give zero, but gives 0.92 µΩ·cm in r²SCAN, 0.95 µΩ·cm in PBEsol and 0.94 µΩ·cm in LDA, as the fit can take low transitions between a crystal's own bands for scattering. This value may be too high by about as much.", "Some of these results are doubtful; see the notes after them."], "the methods' range, as % of their mean": 6, "each element's rough share of the states at the Fermi level within the atoms' spheres, in r²SCAN, %": {"Ni": 74, "Si": 18, "Co": 8}, "the first cell": {"vectors, Å": [[0.002, 6.559, -11.178], [-10.293, -6.553, -5.584], [-10.294, 6.553, 5.588]], "atoms, Å": [["Si", -14.52, 0.83, -5.13], ["Si", -13.79, 2.46, -2.33], ["Si", -11.22, 2.45, -0.45], ["Si", -11.94, 0.82, -3.24], ["Si", -14.51, 0.81, 0.45], ["Si", -13.81, 9.03, -7.92], ["Si", -11.22, 9.01, -6.03], ["Si", -11.94, 7.38, -8.84], ["Si", -14.52, 4.1, -10.73], ["Si", -13.79, 5.74, -7.94], ["Si", -11.22, 5.73, -6.04], ["Si", -11.93, 4.11, -8.83], ["Si", -14.51, 4.11, -5.13], ["Si", -13.79, 5.74, -2.33], ["Si", -11.22, 5.74, -0.46], ["Si", -11.93, 4.1, -3.24], ["Si", -14.52, 4.09, 0.47], ["Si", -3.53, -0.85, -2.33], ["Si", -11.22, 12.29, -6.04], ["Si", -11.93, 4.09, 2.33], ["Si", -14.51, 7.37, -5.13], ["Si", -3.5, 2.47, -7.92], ["Si", -11.22, 9.02, -0.45], ["Si", -11.94, 7.39, -3.25], ["Si", -9.37, -2.46, -5.13], ["Si", -8.65, -0.82, -2.34], ["Si", -6.05, 5.72, -11.66], ["Si", -6.77, -2.46, -3.23], ["Si", -9.31, 0.85, -10.73], ["Si", -8.62, 2.46, -7.96], ["Si", -6.1, 2.46, -6.03], ["Si", -6.8, 0.84, -8.85], ["Si", -9.34, 0.85, -5.12], ["Si", -8.62, 2.45, -2.36], ["Si", -6.08, 2.45, -0.46], ["Si", -6.81, 0.83, -3.27], ["Si", -9.36, 0.81, 0.46], ["Si", -8.63, 9.0, -7.91], ["Si", -6.09, 8.99, -6.06], ["Si", -6.81, 7.37, -8.81], ["Si", -9.34, 4.07, -10.71], ["Si", -8.63, 5.75, -7.92], ["Si", -6.09, 5.76, -6.05], ["Si", -6.8, 4.09, -8.85], ["Si", -9.35, 4.08, -5.12], ["Si", -8.64, 5.74, -2.34], ["Si", -6.07, 5.74, -0.46], ["Si", -6.8, 4.08, -3.26], ["Si", -9.36, 4.09, 0.46], ["Si", -8.65, 5.73, 3.25], ["Si", -16.36, 5.74, -11.64], ["Si", -6.8, 4.09, 2.33], ["Si", -9.34, 7.38, -5.15], ["Si", -8.63, 9.04, -2.32], ["Si", -16.39, 2.49, -6.05], ["Si", -6.8, 7.38, -3.25], ["Si", -9.37, 7.38, 0.46], ["Si", -18.94, 2.46, -2.34], ["Si", -16.37, 2.46, -0.45], ["Si", -17.09, 0.82, -3.25], ["Si", -9.36, 10.65, -5.13], ["Si", -18.92, 5.74, -7.9], ["Si", -16.4, 5.74, -6.06], ["Si", -17.1, 4.11, -8.8], ["Si", -4.22, 0.82, -5.14], ["Si", -3.5, 2.46, -2.34], ["Si", -11.22, -4.1, -6.04], ["Si", -1.65, 0.82, -3.25], ["Si", -4.23, 0.81, 0.45], ["Si", -13.79, 2.46, -13.52], ["Si", -11.22, 2.46, -11.64], ["Si", -11.94, 0.82, -14.43], ["Si", -4.25, 4.09, -10.76], ["Si", -3.5, 5.73, -7.93], ["Si", -11.22, -0.81, -11.62], ["Si", -1.64, 4.1, -8.84], ["Si", -4.23, 4.11, -5.14], ["Si", -13.8, -0.81, -7.92], ["Si", -11.21, -0.8, -6.04], ["Si", -11.94, -2.45, -8.83], ["Si", -14.52, -2.46, -5.13], ["Si", -13.79, -0.82, -2.34], ["Si", -11.2, 5.73, -11.63], ["Si", -11.93, -2.46, -3.25], ["Si", -14.51, 0.83, -10.71], ["Si", -13.8, 2.47, -7.93], ["Si", -11.22, 2.47, -6.04], ["Si", -11.94, 0.83, -8.83], ["Si", -9.36, -5.74, -5.13], ["Si", -8.63, 2.44, -13.49], ["Si", -6.11, 2.45, -11.64], ["Si", -17.11, 7.37, -8.81], ["Si", -9.34, -2.45, -10.74], ["Si", -8.65, -0.81, -7.92], ["Si", -6.07, -0.82, -6.04], ["Si", -17.09, 4.1, -3.25], ["Co", -5.1, 4.08, -12.91], ["Co", -7.75, 2.47, -10.11], ["Co", -7.76, 2.47, -4.52], ["Co", -7.68, 7.38, -6.65], ["Co", -17.97, 4.11, -6.65], ["Co", -7.67, 0.81, -12.25], ["Ni", -15.4, 0.82, -1.74], ["Ni", -12.91, 2.46, -4.53], ["Ni", -10.35, 2.46, -3.84], ["Ni", -12.82, 0.81, -1.05], ["Ni", -15.39, 7.37, -7.33], ["Ni", -12.91, 2.45, 1.05], ["Ni", -10.32, 2.45, 1.75], ["Ni", -12.82, 7.38, -6.64], ["Ni", -15.39, 4.11, -7.33], ["Ni", -12.9, 5.74, -10.13], ["Ni", -10.32, 5.73, -9.43], ["Ni", -12.83, 4.11, -6.64], ["Ni", -15.4, 4.1, -1.74], ["Ni", -12.9, 5.74, -4.53], ["Ni", -10.33, 5.74, -3.85], ["Ni", -12.82, 4.1, -1.05], ["Ni", -12.91, 5.73, 1.05], ["Ni", -10.34, 5.74, 1.74], ["Ni", -12.81, 10.65, -6.64], ["Ni", -5.11, 0.83, -7.33], ["Ni", -12.92, 9.03, -4.53], ["Ni", -10.32, 9.01, -3.84], ["Ni", -12.82, 7.38, -1.05], ["Ni", -10.24, 4.09, -12.92], ["Ni", -7.76, -0.84, -4.54], ["Ni", -5.2, -0.81, -3.85], ["Ni", -7.68, 4.12, -12.24], ["Ni", -10.24, 0.84, -7.32], ["Ni", -5.18, 2.46, -9.44], ["Ni", -7.68, 0.82, -6.64], ["Ni", -10.24, 0.82, -1.74], ["Ni", -5.18, 2.46, -3.85], ["Ni", -7.67, 0.81, -1.05], ["Ni", -10.25, 7.37, -7.33], ["Ni", -7.76, 2.45, 1.05], ["Ni", -5.2, 2.45, 1.74], ["Ni", -10.24, 4.1, -7.33], ["Ni", -7.75, 5.75, -10.13], ["Ni", -5.2, 5.73, -9.44], ["Ni", -7.68, 4.1, -6.64], ["Ni", -10.24, 4.09, -1.74], ["Ni", -7.76, 5.73, -4.53], ["Ni", -5.19, 5.74, -3.84], ["Ni", -7.68, 4.1, -1.05], ["Ni", -10.25, 10.65, -7.33], ["Ni", -7.76, 5.74, 1.05], ["Ni", -15.48, -0.82, -3.84], ["Ni", -7.67, 10.66, -6.64], ["Ni", -10.24, 7.38, -1.74], ["Ni", -7.76, 9.03, -4.53], ["Ni", -15.49, 2.47, -9.43], ["Ni", -7.67, 7.37, -1.05], ["Ni", -10.25, 7.37, 3.84], ["Ni", -18.06, 2.46, -4.53], ["Ni", -15.48, 2.47, -3.84], ["Ni", -17.97, 0.82, -1.05], ["Ni", -10.25, 10.66, -1.74], ["Ni", -18.05, 5.73, -10.13], ["Ni", -15.49, 5.74, -9.44], ["Ni", -5.11, 0.82, -1.75], ["Ni", -2.62, 2.46, -4.54], ["Ni", -10.34, -4.08, -9.43], ["Ni", -2.53, 0.81, -1.06], ["Ni", -5.09, 7.37, -7.33], ["Ni", -12.91, -4.1, -4.53], ["Ni", -10.33, -4.1, -3.84], ["Ni", -12.82, 0.82, -12.22], ["Ni", -5.12, 4.1, -7.33], ["Ni", -2.62, 5.72, -10.13], ["Ni", -10.32, -0.81, -15.01], ["Ni", -2.53, 4.1, -6.64], ["Ni", -5.11, 4.09, -1.75], ["Ni", -12.91, -0.81, -10.12], ["Ni", -10.33, -0.8, -9.44], ["Ni", -12.82, -2.45, -6.64], ["Ni", -15.4, 4.09, -12.92], ["Ni", -12.91, -0.82, -4.54], ["Ni", -10.33, -0.81, -3.85], ["Ni", -12.82, 4.1, -12.23], ["Ni", -15.4, 0.83, -7.32], ["Ni", -12.91, 2.47, -10.12], ["Ni", -10.34, 2.45, -9.44], ["Ni", -12.83, 0.83, -6.64], ["Ni", -10.25, 0.82, -12.92], ["Ni", -7.76, -4.09, -4.53], ["Ni", -15.49, 2.43, 1.73], ["Ni", -10.25, -2.45, -7.33], ["Ni", -7.76, -0.82, -10.11], ["Ni", -15.48, 5.74, -3.84], ["Ni", -7.68, -2.46, -6.64]]}, "notes_on_the_results": {"doubts": ["In r²SCAN, PBEsol and LDA a higher range of η moves the value by over 20%."]}, "run_times": ["relaxations with the learned potential PET-MAD, and not DFT, 4 runs (192 atoms): 27 to 38 s each on 4 vCPUs (AMD EPYC, Intel Xeon).", "PBEsol test for moments, in VASP, 4 runs (192 atoms): 892 to 1,438 s each on 32 vCPUs (AMD EPYC, Intel Xeon).", "PBEsol relaxation, in VASP, 4 runs (192 atoms): 1,299 to 1,922 s each on 32 vCPUs (AMD EPYC).", "r²SCAN single point with optical matrix elements, in VASP, 6 runs (192 atoms): 1,381 to 2,364 s each on 32 vCPUs (AMD EPYC, Intel Xeon).", "PBEsol single point with optical matrix elements, in VASP, 6 runs (192 atoms): 1,241 to 3,691 s each on 32 vCPUs (AMD EPYC, Intel Xeon).", "LDA single point with optical matrix elements, in VASP, 6 runs (192 atoms): 884 to 2,317 s each on 32 vCPUs (AMD EPYC, Intel Xeon)."]}